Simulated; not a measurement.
{"formula": "Cr5Al8", "space_group": "R3m", "property": "magnetic moments under pressure", "method": {"name": "r²SCAN, from cells of slightly less and more volume with the shape and atoms relaxed, at 0 K", "program": "dft", "known_error": "In our tests of r²SCAN on three strongly magnetic metals, the net moment's fall with pressure was within 12% of the measured one in two of them, but three times too small in YFe₂, and in 29 crystals whose d ln m/d ln V was 1 or more, another meta-GGA found no magnetic order in half, and typically differed by a factor of two in the rest."}, "notes": ["r²SCAN can give V, Cr or Mn moments that are too large, or that the real metal lacks, and may then make it far too soft. In one test, on ten metals in which a third or more of the atoms were of those elements and had at least 1 μB, three bulk moduli were 24 to 43% below the measured ones, and the rest within 18%.", "The remaining notes are on the crystal's structure and ground state.", "r²SCAN puts the magnetic metals Cr, Fe and Co too low in energy beside many of their compounds, so one that has been made can seem unstable, most of all where that element is among its competing phases.", "r²SCAN can give a metal moments that are too large, or that the real one lacks, and can choose the wrong order.", "r²SCAN's large moments on Cr made several metals' volumes over 5% too large in our tests."], "structure": {"cell": {"a": 13, "c": 7.945}, "sites": [["Cr", "3a", 0, 0, 0], ["Cr", "9b", 0.074, 0.926, 0.7441], ["Cr", "9b", 0.1172, 0.8828, 0.0646], ["Cr", "9b", 0.2186, 0.7814, 0.5845], ["Al", "3a", 0, 0, 0.4977], ["Al", "9b", 0.1169, 0.8831, 0.4292], ["Al", "9b", 0.2157, 0.7843, 0.244], ["Al", "9b", 0.2527, 0.7473, 0.9033], ["Al", "18c", 0.0074, 0.3786, 0.4702]], "relaxed_in": "r²SCAN", "starting_structure": "a measured one from the Crystallography Open Database"}, "values": {"log_moment_slope_with_log_volume": 1.56, "hydrostatic_bulk_modulus_GPa": 90.9}, "ground_state": {"method": "r²SCAN", "program": "dft", "energy_above_hull_meV_per_atom": 165, "magnetic_order": "ferrimagnetic"}, "notes_on_the_results": {"notes": ["With 2% less and more volume (steps of 0.02 in ln V), and the shape and atoms relaxed, in the same magnetic order, the pressure changes by +1.90 and −1.74 GPa, which is a bulk modulus of 90.9 GPa. Each 1% of volume changes a by 0.34% and c by 0.32%.", "The integral of the spin density's size, which is 1.25 μB per atom, changes by −3.19% when squeezed and by +3.04% when stretched, so d ln m/d ln V is 1.56. The net moment changes by −0.040 and +0.044 μB per formula unit."]}, "run_times": {"this_property": ["r²SCAN relaxation in a fixed cell, 5 runs (26 atoms, 256 k-points, spin-polarised): from 1.9 min (2 steps) to 6.6 min (4 steps) on 16 vCPUs, summing to 21 min."]}}